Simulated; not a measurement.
{"material": "Ta(110) on N-ended TaN(11−21) (ε-TaN structure)", "family": "metal films on ceramics with which they would react", "design": {"metal": "Ta(110)", "substrate": "epsilon-TaN(11-21):N"}, "interface": "Ta(110) on N-ended TaN(11−21) (ε-TaN structure)", "metal_structure": "bcc", "model": "A clean film on a clean face, at 0 K. It is strained to a common cell with at least six of its atoms to a layer, and never to a smaller one or a multiple of that, even where the two lattices match, so it usually meets the face at many different sites. The work of adhesion is the work to part them, or twice the metal's surface energy if that is less. The contact angle follows from it by the Young–Dupré equation.", "method": "r²SCAN+rVV10 with PAW at 450 eV, in the DFT code. The learned potential PET-MAD searched for the face's reconstruction and the film's placing, and DFT relaxed the lowest that it found, with the ceramic's lower half held and the film's outer layers rigid. There is no dipole correction. Each material's crystal and surface energy, and an insulator's band edges, were calculated once beforehand, and aren't among this design's timed runs.", "check_against_measurements": {"summary": "This method failed its check. On 45 pairs that would react, changes in the work of adhesion were 1.3 J/m² from those of liquid drops, mostly read at second hand, where 0.45 was allowed and predicting none gives 0.94. Under half of the large changes had the right sign. The drops' works were divided by 0.78, for temperature. A real drop lies on the products of its reaction, while this film lies on the unreacted crystal. The angle was not scored, and the height and any barrier are unchecked.", "properties": {}}, "warnings": ["This face's ending names its highest atoms, or an ionic crystal's highest cation, which needn't make up its whole outer plane."], "work_of_adhesion_J_per_m2": 4.25, "work_to_part_J_per_m2": 4.25, "work_to_part_before_sides_relax_J_per_m2": 6.64, "work_to_part_by_PET_MAD_J_per_m2": 3.9, "given_back_as_sides_relax_J_per_m2": {"film": 0.65, "ceramic": 1.74}, "contact_angle_degrees": 61, "metal_surface_energy_J_per_m2": 2.86, "ceramic_surface_energy_mean_of_both_faces_J_per_m2": 3.29, "first_layer_above_highest_ceramic_atom_angstrom": 0.96, "first_layer_to_nearest_ceramic_atom": {"Ta–Ta": {"least_angstrom": 2.75, "mean_angstrom": 2.92, "film_atoms": 9, "film_atoms_near_the_least": 8, "near_means_within_angstrom": 0.35}, "Ta–N": {"least_angstrom": 1.96, "mean_angstrom": 2.12, "film_atoms": 9, "film_atoms_near_the_least": 9, "near_means_within_angstrom": 0.35}}, "in_the_top_angstrom_of_a_cell_of_the_bare_face": "2 N and 1 Ta", "area_angstrom2": 70.0, "film_principal_strains": [0.0498, -0.0351], "angle_as_laid_between_film_shortest_in_plane_bond_and_face_shortest_repeat_degrees": 28.0, "k_mesh": [3, 3, 1], "crystals": ["TaN is indexed in P-62m, with a = 5.189 Å, c = 2.904 Å, as DFT relaxed it. It started from the Crystallography Open Database's entry 2106407, which PET-MAD relaxed first."], "structure_relaxed_by_PET_MAD": {"cell_angstrom": [[-5.101, 5.886, 0.0], [-6.792, -5.886, 0.0], [0.0, 0.0, 28.383]], "elements": ["Ta", "Ta", "N", "N", "N", "N", "N", "N", "Ta", "Ta", "Ta", "Ta", "Ta", "Ta", "N", "N", "N", "N", "N", "N", "Ta", "Ta", "Ta", "Ta", "Ta", "Ta", "N", "N", "N", "N", "N", "N", "Ta", "Ta", "Ta", "Ta", "Ta", "Ta", "N", "N", "N", "N", "N", "N", "Ta", "Ta", "Ta", "Ta", "Ta", "Ta", "N", "N", "N", "N", "N", "N", "Ta", "Ta", "Ta", "Ta", "Ta", "Ta", "Ta", "Ta", "Ta", "Ta", "Ta", "Ta", "Ta", "Ta", "Ta", "Ta", "Ta", "Ta", "Ta", "Ta", "Ta", "Ta", "Ta", "Ta", "Ta", "Ta", "Ta", "Ta", "Ta", "Ta", "Ta", "Ta", "Ta", "Ta", "Ta", "Ta", "Ta", "Ta", "Ta", "Ta"], "positions_angstrom": [[-6.935, 1.342, 13.696], [-7.512, -4.489, 13.607], [-4.635, -1.748, 13.593], [-3.761, 4.158, 13.747], [-6.979, -2.672, 14.792], [-5.794, 2.846, 14.703], [-2.203, -0.084, 13.382], [-8.248, -0.323, 14.317], [-5.853, 4.186, 13.113], [-6.715, -1.614, 13.072], [-10.018, 0.234, 13.083], [-4.273, 0.213, 13.138], [-3.649, -2.757, 12.192], [-2.823, 3.223, 12.189], [-6.064, 0.099, 11.892], [-6.818, -5.841, 11.856], [-7.039, 3.906, 11.334], [-7.859, -1.971, 11.322], [-9.682, 1.531, 11.353], [-3.716, 1.54, 11.452], [-5.775, 2.093, 11.129], [-6.608, -3.783, 11.116], [-8.038, 0.128, 11.075], [-2.094, 0.145, 11.191], [-5.103, -0.975, 10.254], [-4.244, 4.901, 10.269], [-7.408, 1.687, 9.768], [-1.462, 1.687, 9.768], [-3.323, -0.333, 9.424], [-9.269, -0.333, 9.424], [-5.99, -2.645, 9.424], [-5.144, 3.241, 9.424], [-9.493, 1.805, 9.216], [-3.546, 1.805, 9.216], [-7.229, 3.767, 9.216], [-8.074, -2.119, 9.216], [-6.525, 0.669, 8.24], [-7.37, -5.217, 8.24], [-3.699, -2.589, 7.776], [-9.646, -2.589, 7.776], [-5.583, -4.575, 7.514], [-4.737, 1.311, 7.514], [-1.468, -1.012, 7.514], [-7.414, -1.012, 7.514], [-5.8, -2.434, 7.27], [-4.955, 3.452, 7.27], [-3.557, -0.493, 7.268], [-9.503, -0.493, 7.268], [-7.876, 2.227, 6.273], [-8.721, -3.659, 6.273], [-5.188, -0.877, 5.946], [-4.342, 5.009, 5.946], [-6.117, 2.947, 5.5], [-6.962, -2.939, 5.5], [-8.841, 0.586, 5.503], [-2.894, 0.586, 5.503], [-5.856, -4.749, 5.502], [-5.01, 1.137, 5.502], [-1.259, -0.765, 5.502], [-7.205, -0.765, 5.502], [-11.77, 1.9, 16.216], [-9.234, 0.79, 15.873], [-11.916, 5.321, 15.924], [-14.129, 0.05, 15.555], [-11.57, -1.232, 15.706], [-14.149, 3.569, 15.194], [-9.606, 3.997, 15.616], [-14.046, -3.048, 16.114], [-16.569, 1.471, 15.768], [-11.853, 3.704, 18.297], [-9.432, 2.372, 18.22], [-6.969, 1.046, 18.237], [-14.139, 1.733, 18.054], [-11.669, 0.283, 18.302], [-9.214, -0.969, 18.1], [-16.396, -0.219, 18.142], [-13.958, -1.48, 18.243], [-11.52, -2.861, 18.19], [-11.777, 2.029, 20.553], [-9.322, 0.721, 20.553], [-11.968, 5.299, 20.553], [-14.041, 0.067, 20.553], [-11.586, -1.241, 20.553], [-14.232, 3.337, 20.553], [-9.513, 3.991, 20.553], [-13.85, -3.203, 20.553], [-16.496, 1.375, 20.553], [-11.873, 3.664, 22.883], [-9.418, 2.356, 22.883], [-6.963, 1.048, 22.883], [-14.137, 1.702, 22.883], [-11.682, 0.394, 22.883], [-9.227, -0.914, 22.883], [-16.401, -0.26, 22.883], [-13.946, -1.568, 22.883], [-11.491, -2.876, 22.883]]}, "structure_relaxed_by_DFT": {"cell_angstrom": [[-5.101, 5.886, 0.0], [-6.792, -5.886, 0.0], [0.0, 0.0, 28.383]], "elements": ["Ta", "Ta", "N", "N", "N", "N", "N", "N", "Ta", "Ta", "Ta", "Ta", "Ta", "Ta", "N", "N", "N", "N", "N", "N", "Ta", "Ta", "Ta", "Ta", "Ta", "Ta", "N", "N", "N", "N", "N", "N", "Ta", "Ta", "Ta", "Ta", "Ta", "Ta", "N", "N", "N", "N", "N", "N", "Ta", "Ta", "Ta", "Ta", "Ta", "Ta", "N", "N", "N", "N", "N", "N", "Ta", "Ta", "Ta", "Ta", "Ta", "Ta", "Ta", "Ta", "Ta", "Ta", "Ta", "Ta", "Ta", "Ta", "Ta", "Ta", "Ta", "Ta", "Ta", "Ta", "Ta", "Ta", "Ta", "Ta", "Ta", "Ta", "Ta", "Ta", "Ta", "Ta", "Ta", "Ta", "Ta", "Ta", "Ta", "Ta", "Ta", "Ta", "Ta", "Ta"], "positions_angstrom": [[-6.959, 1.36, 13.709], [-7.55, -4.452, 13.58], [-4.638, -1.711, 13.514], [-3.75, 4.211, 13.738], [-6.899, -2.628, 14.786], [-5.718, 2.87, 14.704], [-2.208, -0.122, 13.35], [-8.214, -0.378, 14.308], [-5.847, 4.169, 13.115], [-6.696, -1.586, 13.05], [-10.062, 0.272, 13.113], [-4.256, 0.246, 13.142], [-3.633, -2.752, 12.165], [-2.828, 3.24, 12.181], [-6.029, 0.098, 11.848], [-6.814, -5.836, 11.846], [-7.038, 3.907, 11.315], [-7.883, -1.944, 11.317], [-9.68, 1.547, 11.327], [-3.706, 1.57, 11.414], [-5.774, 2.094, 11.128], [-6.608, -3.767, 11.122], [-8.056, 0.148, 11.087], [-2.089, 0.146, 11.171], [-5.111, -0.973, 10.24], [-4.26, 4.906, 10.256], [-7.408, 1.687, 9.768], [-1.462, 1.687, 9.768], [-3.323, -0.333, 9.424], [-9.269, -0.333, 9.424], [-5.99, -2.645, 9.424], [-5.144, 3.241, 9.424], [-9.493, 1.805, 9.216], [-3.546, 1.805, 9.216], [-7.229, 3.767, 9.216], [-8.074, -2.119, 9.216], [-6.525, 0.669, 8.24], [-7.37, -5.217, 8.24], [-3.699, -2.589, 7.776], [-9.646, -2.589, 7.776], [-5.583, -4.575, 7.514], [-4.737, 1.311, 7.514], [-1.468, -1.012, 7.514], [-7.414, -1.012, 7.514], [-5.8, -2.434, 7.27], [-4.955, 3.452, 7.27], [-3.557, -0.493, 7.268], [-9.503, -0.493, 7.268], [-7.876, 2.227, 6.273], [-8.721, -3.659, 6.273], [-5.188, -0.877, 5.946], [-4.342, 5.009, 5.946], [-6.117, 2.947, 5.5], [-6.962, -2.939, 5.5], [-8.841, 0.586, 5.503], [-2.894, 0.586, 5.503], [-5.856, -4.749, 5.502], [-5.01, 1.137, 5.502], [-1.259, -0.765, 5.502], [-7.205, -0.765, 5.502], [-11.737, 1.857, 16.138], [-9.185, 0.791, 15.821], [-11.877, 5.326, 15.93], [-14.126, 0.044, 15.55], [-11.568, -1.218, 15.7], [-14.124, 3.552, 15.22], [-9.624, 3.94, 15.53], [-14.038, -3.008, 16.084], [-16.56, 1.449, 15.76], [-11.838, 3.677, 18.233], [-9.414, 2.36, 18.153], [-6.937, 1.053, 18.209], [-14.124, 1.712, 18.022], [-11.627, 0.299, 18.253], [-9.184, -0.982, 18.064], [-16.385, -0.249, 18.083], [-13.911, -1.494, 18.215], [-11.478, -2.884, 18.138], [-11.749, 2.017, 20.461], [-9.294, 0.709, 20.461], [-11.94, 5.287, 20.461], [-14.013, 0.055, 20.461], [-11.558, -1.253, 20.461], [-14.204, 3.325, 20.461], [-9.485, 3.979, 20.461], [-13.822, -3.215, 20.461], [-16.468, 1.363, 20.461], [-11.844, 3.652, 22.792], [-9.389, 2.344, 22.792], [-6.934, 1.036, 22.792], [-14.108, 1.69, 22.792], [-11.653, 0.382, 22.792], [-9.198, -0.926, 22.792], [-16.372, -0.272, 22.792], [-13.917, -1.58, 22.792], [-11.462, -2.888, 22.792]]}, "notes_on_the_results": {"warnings": ["The ceramic's top, from which the height is taken, is at its highest N, and 0.43 Å above the bare face's. Of the atoms in its outer 1 Å, 4 of 5 N have risen by 0.18 to 1.01 Å. The rest have kept their heights within 0.1 Å.", "By PET-MAD's energies of known phases, these two would react, by 0.15 eV an atom. This is their contact before any new phase has grown."]}, "run_times": ["search of a film's placings with PET-MAD (96 atoms): 94 s on 16 vCPUs (Intel Xeon).", "r²SCAN+rVV10 relaxation of a slab, 5 runs (36 to 96 atoms): 43 to 1,087 s each on 16 vCPUs (Intel Xeon)."]}